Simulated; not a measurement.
{"formula": "LiCl", "space_group": "Fm-3m", "property": "the elastic constants, and the bulk, shear and Young's moduli", "method": {"name": "small strains, starting from the crystal as relaxed in PBEsol", "program": "our DFT code", "run_in": "PBEsol", "as_run": ["Our DFT code strained the relaxed crystal, in PBEsol."], "in_general": "The cell is strained slightly along each independent direction, its atoms are relaxed, and the elastic constants are read from the stresses, in the ground state's own method and magnetic order. The moduli are Hill's means for a dense polycrystal at 0 K. They say how a perfect crystal gives at first, and nothing of when it yields or breaks. Our DFT code, VASP or ABINIT gives the forces and stresses, and our own scripts fit the constants to them. Outside our DFT code they also relax the atoms, and they correct VASP's stress for its cutoff."}, "notes": ["Our DFT code strained the relaxed crystal, in PBEsol."], "values": {"bulk_modulus_in_GPa": 35, "shear_modulus_in_GPa": 24, "Young's_modulus_in_GPa": 58}, "structure": {"cell": {"a": 5.063}, "sites": [["Li", "4a", 0, 0, 0], ["Cl", "4b", 0.5, 0.5, 0.5]], "relaxed_in": "PBEsol", "starting_structure": "a measured one from the Crystallography Open Database"}, "notes_on_the_results": {"notes": ["Elastic constants in GPa (atoms relaxed under strains of about 1%): C₁₁ = 63.6, C₁₂ = 21.1, C₄₄ = 25.5.", "A polycrystal, by Hill's mean: bulk modulus 35.2 GPa, shear modulus 23.7 GPa, Young's modulus 58.1 GPa, Poisson's ratio 0.23."]}, "run_times": {"this_calculation": ["Our DFT code, PBEsol relaxation in a fixed cell for the elastic constants, 2 runs (2 atoms, 8×8×8 k-mesh, 1 step): 1 s each on 4 vCPUs (Intel Xeon)."]}}